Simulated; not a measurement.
{"material": "amorphous Al₉₁Y₉ oxide", "family": "amorphous high-κ oxides", "design": {"base": "Al", "second": "Y", "second_percent": 9, "third": null, "third_percent": 0, "fourth": null, "fourth_percent": 0, "nitrogen": 0}, "nominal_atomic_percent": {"Al": 36.4, "O": 60.0, "Y": 3.6}, "method": "One cell of this glass, which learned potentials quenched from the melt and DFT then relaxed. One cell's values scatter about the glass's. Springs kept the hot anions from pairing. So fast a quench leaves more disorder than a real glass has, and the composition may really crystallise or unmix. VASP then calculated the cells in r²SCAN+rVV10 at one k-point, without spin. A cell counts as relaxed if no force is over 0.15 eV/Å. A learned potential proposes how the ions follow a strain or a field, and directions in which it slides are pinned. That can leave one cell's modulus a fifth too high. The moduli are Voigt's averages, an upper bound. Neighbours are counted within 1.32 times the cation's usual distance to its three nearest anions, and their means are over the cations. The mean bond length averages each kind of bond's median. The formation energy is from the elements' crystals and molecules, whose runs had their own cutoff and k-meshes, with no correction. The electrons' responses are plain r²SCAN's. The spectrum is of independent electrons on a finer mesh, with the empty bands raised by HSE06's shift. Tauc's line is fitted where α is 30,000 to 200,000 per cm, and no gap is given where it ends well below the cells' lowest transitions. The index is at 633 nm, from ε∞ in a finite field, with that spectrum's dispersion.", "check_against_measurements": {"summary": "Against measurements on dense films and bulk glasses of oxides and oxynitrides, this method's mean error, and its root-mean-square error in a change, were: density 1% low and 5% (45 cases); Young's modulus 18% low and 21% (29 cases); index 1% high and 3% (34 cases); dielectric constant κ 3% low and 37% (76 cases); Tauc gap 13% low and 23% (31 cases, and 1 with no value). Over amorphous materials of all sorts, they were 1% high and 2% for 50 bond lengths, and 1% high and 13% for 53 coordination numbers. No formation energy or thermal conductivity was compared.", "properties": {"density": {"bar": "met", "least_change_taken_as_resolved": "12%"}, "Young's modulus": {"bar": "missed, with an error in a change of 21% (23% among films), against a bar of 11% and 64% for predicting no change", "least_change_taken_as_resolved": "26%"}, "refractive index": {"bar": "missed, with an error in a change of 4.1% among films, against a bar of 3.5% and 19% for predicting no change", "least_change_taken_as_resolved": "7%"}, "dielectric constant κ": {"bar": "missed, with an error in a change of 37% (45% among films), against a bar of 15% and 90% for predicting no change", "least_change_taken_as_resolved": "57%"}, "Tauc gap": {"bar": "missed, with an error in a change of 23%, against a bar of 9% and 39% for predicting no change", "least_change_taken_as_resolved": "26%"}, "mean bond length": {"bar": "missed, with an error in a change of 2.7% among films, against a bar of 2% and 22% for predicting no change", "least_change_taken_as_resolved": "4%"}, "mean coordination number": {"bar": "missed, with an error in a change of 13% (15% among films), against a bar of 10% and 69% for predicting no change", "least_change_taken_as_resolved": "17%"}}}, "atoms_in_the_cell": {"Al": 37, "O": 60, "Y": 3}, "density_g_per_cm3": 3.495, "youngs_modulus_gpa": 185.698, "mean_coordination": 4.775, "mean_bond_length_angstrom": 1.858, "formation_energy_ev_per_atom": -3.286, "static_dielectric_constant": 10.211, "refractive_index": 1.723, "tauc_gap_ev": 5.735, "bulk_modulus_gpa": 137.244, "shear_modulus_gpa": 72.852, "electronic_dielectric_constant": 2.923, "hse06_gap_between_levels_at_gamma_ev": 5.592, "failures": [], "structure_from_the_learned_potential": {"cubic_cell_side_angstrom": 10.194, "positions_angstrom": {"Al": [[6.429, 8.125, 0.481], [0.511, 6.0, 7.516], [4.912, 4.589, 2.47], [8.397, 0.875, 3.337], [8.107, 5.889, 8.221], [8.781, 7.856, 2.365], [5.127, 1.622, 1.388], [3.246, 5.081, 6.892], [5.527, 1.751, 4.037], [8.799, 2.838, 8.491], [6.495, 1.29, 6.685], [5.306, 5.439, 8.885], [9.14, 9.855, 5.993], [2.039, 5.44, 2.2], [2.812, 5.161, 10.037], [5.513, 6.471, 5.233], [1.422, 7.872, 3.371], [4.187, 2.636, 8.819], [4.382, 7.435, 2.86], [8.574, 6.931, 5.372], [7.802, 0.517, 0.426], [9.703, 5.052, 0.329], [4.457, 9.575, 5.736], [2.159, 0.615, 3.98], [1.458, 2.909, 8.461], [3.326, 2.385, 5.827], [0.052, 0.314, 8.726], [1.482, 4.259, 4.353], [4.756, 10.105, 9.021], [6.878, 3.759, 0.468], [1.327, 8.783, 6.276], [6.919, 8.514, 7.322], [9.166, 7.767, 9.866], [3.475, 7.815, 7.778], [0.025, 2.337, 5.614], [6.178, 3.991, 6.555], [6.165, 9.28, 3.543]], "O": [[8.11, 8.827, 0.831], [4.838, 8.333, 4.42], [6.567, 4.65, 1.934], [2.932, 4.136, 5.373], [4.136, 1.244, 10.187], [1.798, 3.78, 2.705], [2.846, 2.182, 7.511], [6.225, 9.726, 9.934], [10.152, 2.461, 7.346], [6.039, 0.226, 5.191], [8.558, 6.603, 3.672], [10.01, 3.869, 4.788], [5.221, 8.871, 7.436], [1.27, 1.188, 9.605], [5.262, 1.273, 7.956], [9.786, 6.176, 9.005], [4.582, 4.085, 7.541], [1.507, 6.111, 3.766], [4.138, 6.556, 6.391], [7.712, 10.076, 6.977], [3.581, 6.123, 8.77], [4.7, 5.915, 3.661], [9.714, 8.246, 5.626], [7.441, 2.778, 7.155], [1.286, 5.624, 0.639], [1.922, 0.757, 2.287], [0.355, 10.079, 7.048], [2.739, 3.479, 9.659], [1.633, 1.99, 4.992], [0.206, 8.954, 9.559], [9.288, 3.96, 1.692], [5.96, 6.677, 9.919], [5.316, 3.88, 9.828], [1.622, 7.305, 7.227], [1.656, 9.174, 4.525], [1.619, 4.667, 7.565], [6.957, 7.532, 5.822], [6.766, 1.999, 0.738], [2.835, 7.913, 2.274], [8.712, 1.146, 9.197], [3.665, 5.372, 1.439], [7.954, 7.707, 8.482], [9.131, 5.821, 6.662], [3.746, 0.859, 4.774], [3.454, 8.881, 9.295], [5.476, 0.461, 2.676], [9.359, 0.976, 4.851], [8.888, 6.581, 0.999], [9.055, 1.017, 1.735], [7.928, 9.319, 3.454], [0.079, 3.509, 9.538], [6.548, 4.967, 5.117], [5.285, 2.591, 5.652], [8.031, 4.338, 9.398], [0.255, 8.397, 2.247], [6.545, 5.463, 7.611], [4.718, 2.835, 2.704], [5.847, 8.068, 2.152], [3.013, 9.198, 6.642], [7.29, 2.191, 3.755]], "Y": [[8.127, 4.364, 3.485], [0.647, 2.381, 1.292], [1.953, 9.447, 0.664]]}}, "structure_relaxed_by_dft": {"cubic_cell_side_angstrom": 10.187, "positions_angstrom": {"Al": [[6.431, 8.114, 0.478], [0.51, 5.989, 7.511], [4.898, 4.584, 2.469], [8.394, 0.875, 3.334], [8.101, 5.881, 8.214], [8.774, 7.848, 2.359], [5.112, 1.611, 1.389], [3.242, 5.086, 6.904], [5.518, 1.746, 4.035], [8.793, 2.833, 8.487], [6.495, 1.289, 6.681], [5.306, 5.422, 8.88], [9.133, 9.85, 5.978], [2.036, 5.454, 2.2], [2.799, 5.154, 10.028], [5.51, 6.473, 5.228], [1.42, 7.884, 3.368], [4.184, 2.627, 8.814], [4.382, 7.43, 2.86], [8.569, 6.924, 5.364], [7.798, 0.512, 0.429], [9.69, 5.048, 0.328], [4.455, 9.577, 5.735], [2.161, 0.625, 3.977], [1.456, 2.895, 8.463], [3.325, 2.39, 5.824], [0.049, 0.308, 8.714], [1.482, 4.284, 4.36], [4.757, 10.09, 9.007], [6.879, 3.747, 0.48], [1.329, 8.777, 6.269], [6.918, 8.507, 7.319], [9.17, 7.762, 9.859], [3.482, 7.806, 7.766], [0.029, 2.339, 5.613], [6.17, 3.99, 6.546], [6.164, 9.272, 3.547]], "O": [[8.11, 8.823, 0.827], [4.837, 8.328, 4.421], [6.554, 4.646, 1.939], [2.926, 4.144, 5.383], [4.127, 1.228, 10.177], [1.796, 3.799, 2.714], [2.849, 2.179, 7.51], [6.22, 9.72, 9.934], [10.148, 2.459, 7.344], [6.035, 0.229, 5.188], [8.544, 6.597, 3.664], [10.004, 3.866, 4.782], [5.222, 8.873, 7.436], [1.266, 1.196, 9.585], [5.263, 1.274, 7.955], [9.776, 6.166, 8.998], [4.581, 4.082, 7.539], [1.504, 6.125, 3.774], [4.144, 6.557, 6.395], [7.71, 10.068, 6.968], [3.575, 6.106, 8.756], [4.689, 5.91, 3.661], [9.71, 8.239, 5.617], [7.437, 2.778, 7.147], [1.276, 5.618, 0.64], [1.933, 0.772, 2.282], [0.352, 10.072, 7.037], [2.738, 3.47, 9.66], [1.635, 1.99, 4.996], [0.219, 8.944, 9.544], [9.269, 3.952, 1.689], [5.955, 6.672, 9.901], [5.316, 3.865, 9.825], [1.624, 7.287, 7.203], [1.653, 9.184, 4.521], [1.618, 4.659, 7.577], [6.953, 7.528, 5.818], [6.757, 1.987, 0.75], [2.835, 7.911, 2.272], [8.703, 1.136, 9.187], [3.659, 5.369, 1.432], [7.953, 7.702, 8.476], [9.125, 5.817, 6.654], [3.749, 0.864, 4.771], [3.459, 8.861, 9.288], [5.465, 0.452, 2.675], [9.356, 0.983, 4.845], [8.869, 6.574, 0.992], [9.054, 1.016, 1.732], [7.926, 9.313, 3.453], [0.073, 3.508, 9.535], [6.542, 4.97, 5.109], [5.279, 2.595, 5.647], [8.02, 4.331, 9.395], [0.252, 8.39, 2.238], [6.543, 5.453, 7.605], [4.708, 2.829, 2.705], [5.852, 8.059, 2.154], [3.012, 9.193, 6.64], [7.279, 2.185, 3.751]], "Y": [[8.113, 4.353, 3.491], [0.657, 2.391, 1.291], [1.969, 9.457, 0.653]]}}, "run_times": ["melt and quench on the learned potential PET-MAD-S 1.6 (with VASP's single points, to correct its pressure), 6 runs (100 atoms): 6,303 to 8,056 s each on 4 vCPUs (AMD EPYC).", "r²SCAN+rVV10 relaxation in VASP, 6 runs (100 atoms): 234 to 425 s each on 16 vCPUs (AMD EPYC).", "r²SCAN response to a field in VASP, 4 runs (100 atoms): 705 to 1,425 s each on 16 vCPUs (AMD EPYC, Intel Xeon).", "r²SCAN+rVV10 force constants in VASP, 4 runs (100 atoms): 387 to 675 s each on 16 vCPUs (AMD EPYC, Intel Xeon).", "r²SCAN+rVV10 elastic constants in VASP, 6 runs (100 atoms): 539 to 1,568 s each on 16 vCPUs (AMD EPYC).", "HSE06 levels in VASP, 4 runs (100 atoms): 163 to 217 s each on 16 vCPUs (AMD EPYC, Intel Xeon).", "r²SCAN optical spectrum in VASP, 4 runs (100 atoms): 409 to 784 s each on 16 vCPUs (AMD EPYC)."]}